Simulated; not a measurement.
{"formula": "C12H8Ag2N4", "space_group": "C2/c", "property": "surface energy and band edges", "of": {"face": "(1 1 0)", "terminations": ["H (out of 3 H), with N (out of CN) at 0.50 Å, C at 0.74 Å, CH (out of C2H) at 1.72 Å, N (out of NH) at 2.00 Å, Ag at 2.17 Å, H (out of NH) at 2.27 Å, C (out of C2H) at 2.62 Å, AgC at 2.87 Å, N at 3.13 Å, N at 3.45 Å, C (out of CN) at 3.91 Å, C2H at 4.09 Å, 2 H (out of 3 H) at 4.29 Å and H at 4.60 Å beneath it as cut", "H (out of 3 H), with N (out of CN) at 0.50 Å, C at 0.74 Å, CH (out of C2H) at 1.72 Å, N (out of NH) at 2.00 Å, H (out of NH) at 2.27 Å, C (out of C2H) at 2.62 Å, AgC at 2.87 Å, N at 3.13 Å, N at 3.45 Å, C (out of CN) at 3.91 Å, C2H at 4.09 Å, 2 H (out of 3 H) at 4.29 Å and H at 4.60 Å beneath it as cut"]}, "method": {"name": "r²SCAN+rVV10 on a slab", "program": "dft"}, "notes": ["The cut isn't flat, but goes round some atoms.", "The cut breaks 3.7 Ag–N (2.08 Å) bonds per nm², for the two new faces together.", "The slab's two sides differ, so its energy and stress are their means, and any pair of numbers is in the order of the terminations.", "The slab is bare and stoichiometric. A learned potential (PET-OMat) chose its cut.", "The remaining notes are on the crystal's structure and ground state.", "The gap in r²SCAN+rVV10 is typically 20 to 30% too narrow, by our tests."], "caution": "Some of these results are doubtful; see the notes after them.", "structure": {"cell": {"a": 12.38, "b": 8.219, "c": 11.965, "beta": 121.07}, "sites": [["Ag", "4c", 0.25, 0.25, 0], ["Ag", "4e", 0, 0.6059, 0.25], ["C", "8f", 0.0208, 0.09, 0.4154], ["C", "8f", 0.036, 0.0613, 0.6222], ["C", "8f", 0.0579, 0.1553, 0.5382], ["C", "8f", 0.1142, 0.3162, 0.5733], ["C", "8f", 0.1642, 0.4446, 0.1625], ["C", "8f", 0.1715, 0.4042, 0.5197], ["N", "8f", 0.1114, 0.4146, 0.6655], ["N", "8f", 0.2022, 0.445, 0.0762], ["H", "8f", 0.0354, 0.1613, 0.3481], ["H", "8f", 0.0688, 0.1045, 0.7202], ["H", "8f", 0.1746, 0.3406, 0.2225], ["H", "8f", 0.1938, 0.3688, 0.4471]], "relaxed_in": "r²SCAN+rVV10", "starting_structure": "a measured one from the Crystallography Open Database", "slab": {"atoms": 156, "thickness_A": 19.5, "surface_cell": {"a": 7.43, "b": 11.04, "gamma": 78.1}}}, "values": {"mean_surface_energy_J_per_m2": null, "ionisation_energy_eV": null, "electron_affinity_eV": null}, "ground_state": {"method": "r²SCAN+rVV10", "program": "dft", "energy_above_hull_meV_per_atom": 222, "magnetic_order": "none"}, "notes_on_the_results": {"notes": ["As cut, the slab has an electric field inside, from a polar cut or from charge that passes between its sides, and it wasn't relaxed. Another termination of this face needn't have one. Such a field tilts a slab's levels, and makes its energy depend on its thickness. So its figures are unreliable, and none is given as a value."], "on_the_method": {"known_error": "None applies, since it gives no value."}}, "run_times": {"this_property": ["The learned potential PET-OMat, first guess at the structure, which DFT may not use (52 atoms): 20 s on 4 vCPUs (AMD EPYC).", "The learned potential PET-OMat, screening and relaxations of candidate slabs, 7 runs: from 8 s (at most 128 atoms) to 7.3 min (at most 200 atoms, 5 faces) on 16 vCPUs, summing to 32 min.", "r²SCAN+rVV10 single point, 23 runs: from 6 s (52 atoms, 24 k-points) to 8.4 min (260 atoms, 28 k-points, cell with vacuum) on 16 vCPUs, summing to 44 min.", "r²SCAN+rVV10 relaxation in a fixed cell, 2 runs (4 k-points, cell with vacuum): 1.9 min (208 atoms, 13 steps) and 2.3 min (156 atoms, 16 steps) on 16 vCPUs (AMD EPYC).", "r²SCAN+rVV10 single point with band energies, 3 runs: from 6 s (52 atoms, 18 k-points, bands at 1 k-point) to 1.8 min (208 atoms, 6 k-points, bands at 17 k-points, cell with vacuum) on 16 vCPUs, summing to 2.0 min.", "HSE06 single point with band energies (52 atoms, 18 k-points, bands at 3 k-points): 34 s on 16 vCPUs (AMD EPYC).", "HSE06 single point (156 atoms, 4 k-points, cell with vacuum): 5.3 min on 16 vCPUs (Intel Xeon).", "Together these used 23 vCPU-hours.", "These runs were for 6 cuts of its faces together."]}}